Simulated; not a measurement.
{"formula": "NaB3O5", "space_group": "P2_1/c", "property": "relaxed structure and ground state", "method": {"name": "r²SCAN", "program": "VASP 6.6.1", "in_general": "The crystal is relaxed with density functional theory in VASP, a plane-wave PAW code, using r²SCAN, a meta-GGA functional, with spin. DFT starts from a learned potential's guess (PET-MAD or PET-OMat) where that lies near the starting structure, and from the starting structure too where the guess goes far. A few collinear magnetic orders are tried wherever a moment survives, and the relaxation keeps the starting symmetry unless such an order lowers it. All this is at 0 K, for perfectly ordered crystals, without zero-point energy, spin–orbit coupling, a Hubbard U or long-range dispersion forces. VASP gives the energies, forces and stresses, and our own optimiser moves the atoms and the cell, with the stress corrected for the finite cutoff."}, "values": {"volume_Å3_per_atom": 11.01, "density_g_per_cm3": 2.27, "formation_energy_eV_per_atom": -2.55, "cohesive_energy_eV_per_atom": 6.28, "band_gap_eV": 5.99, "least_direct_gap_eV": 5.99, "magnetic_order": "none"}, "structure": {"cell": {"a": 8.91, "b": 11.08, "c": 12.049, "beta": 90.34}, "sites": [["Na", "4e", 0.0654, 0.169, 0.2114], ["Na", "4e", 0.39, 0.0884, 0.0778], ["Na", "4e", 0.4097, 0.6307, 0.0621], ["B", "4e", 0.0135, 0.2217, 0.9167], ["B", "4e", 0.1444, 0.6038, 0.4625], ["B", "4e", 0.206, 0.6183, 0.663], ["B", "4e", 0.2492, 0.1587, 0.4625], ["B", "4e", 0.2762, 0.1143, 0.6737], ["B", "4e", 0.2929, 0.5372, 0.8443], ["B", "4e", 0.324, 0.5451, 0.3097], ["B", "4e", 0.3581, 0.1654, 0.8591], ["B", "4e", 0.3648, 0.7386, 0.7864], ["O", "4e", 0.0177, 0.676, 0.4783], ["O", "4e", 0.0599, 0.6773, 0.6741], ["O", "4e", 0.1138, 0.1883, 0.4009], ["O", "4e", 0.1744, 0.5761, 0.3555], ["O", "4e", 0.2246, 0.5179, 0.7442], ["O", "4e", 0.2209, 0.1613, 0.5798], ["O", "4e", 0.2268, 0.5676, 0.5518], ["O", "4e", 0.3031, 0.5043, 0.1943], ["O", "4e", 0.3134, 0.0424, 0.4281], ["O", "4e", 0.3015, 0.1995, 0.7572], ["O", "4e", 0.3211, 0.7125, 0.6813], ["O", "4e", 0.3549, 0.651, 0.8683], ["O", "4e", 0.368, 0.2539, 0.4434], ["O", "4e", 0.3983, 0.0482, 0.8777], ["O", "4e", 0.4206, 0.6514, 0.3142]], "relaxed_in": "r²SCAN", "starting_structure": "a measured one from the Crystallography Open Database", "before_relaxation": {"space_group": "P2_1/c", "cell": {"a": 8.99, "b": 11.033, "c": 12.107, "beta": 90.5}, "sites": [["Na", "4e", 0.0594, 0.161, 0.2141], ["Na", "4e", 0.3858, 0.0949, 0.0805], ["Na", "4e", 0.3992, 0.63, 0.0638], ["B", "4e", 0.0154, 0.2197, 0.9165], ["B", "4e", 0.1452, 0.6018, 0.4649], ["B", "4e", 0.2049, 0.6195, 0.6643], ["B", "4e", 0.2488, 0.1577, 0.4641], ["B", "4e", 0.2773, 0.1189, 0.6741], ["B", "4e", 0.286, 0.5403, 0.8471], ["B", "4e", 0.3214, 0.5399, 0.3115], ["B", "4e", 0.3603, 0.1726, 0.8572], ["B", "4e", 0.3601, 0.7412, 0.7882], ["O", "4e", 0.0177, 0.6729, 0.4795], ["O", "4e", 0.0598, 0.6797, 0.6742], ["O", "4e", 0.1157, 0.1913, 0.4008], ["O", "4e", 0.1735, 0.5718, 0.3593], ["O", "4e", 0.221, 0.5198, 0.7472], ["O", "4e", 0.2231, 0.1664, 0.5803], ["O", "4e", 0.2273, 0.5677, 0.5546], ["O", "4e", 0.2973, 0.5009, 0.1969], ["O", "4e", 0.3031, 0.0365, 0.4326], ["O", "4e", 0.3084, 0.2056, 0.7545], ["O", "4e", 0.3193, 0.7147, 0.6837], ["O", "4e", 0.3477, 0.6555, 0.8709], ["O", "4e", 0.3723, 0.2457, 0.4408], ["O", "4e", 0.3953, 0.0541, 0.8796], ["O", "4e", 0.4169, 0.6472, 0.3163]]}}, "measured": ["The calculation began from the structure of COD 2107353 (Krogh-Moe, Acta Crystallographica Section B, 1972)."], "notes_on_the_results": {"notes": ["Relaxed NaB₃O₅: space group P2_1/c, 108 atoms in the primitive cell, 11.01 Å³ per atom, 2.27 g/cm³", "Neighbours: Na1 has 7 O at 2.33 to 2.83 Å. Na2 has 6 O at 2.24 to 2.76 Å [1 more O at 3.16 Å]. Na3 has 6 O at 2.33 to 2.66 Å [1 more O at 3.05 Å]. B1, B2, B5, B6, B8 and B9 have 3 O at 1.34 to 1.41 Å. B3, B4 and B7 have 4 O at 1.44 to 1.51 Å. O1, O2, O3, O4, O7, O8, O11, O12 and O15 have 2 B at 1.35 to 1.49 Å (119 to 130° apart) and 1 Na at 2.24 to 2.50 Å. O5, O9 and O14 have 2 B at 1.35 to 1.49 Å (117 to 137° apart) and 2 Na at 2.45 to 2.76 Å. O6 and O10 have 2 B at 1.34 to 1.44 Å (121 to 139° apart) and 1 Na at 2.62 to 2.83 Å. O13 has 2 B at 1.36 and 1.51 Å (122° apart) and 2 Na at 2.39 and 2.41 Å. The shortest Na–B distance is 2.78 Å and Na–Na 3.35 Å.", "Formation energy: −2.550 eV per atom, from bcc Na (space group Im-3m), α-rhombohedral B (space group R-3m) and O₂ molecules.", "Cohesive energy: 6.28 eV per atom, from free atoms. The elements' own are Na 1.08, B 6.16, O 2.81.", "Magnetism: no moments survive from a start with parallel spins.", "Band gap (r²SCAN): 5.99 eV, direct, at Γ."]}, "run_times": {"this_calculation": ["The learned potential PET-MAD, first guess at the structure, which DFT may not use (108 atoms): 37 s on 4 vCPUs (Intel Xeon).", "VASP, r²SCAN single point, 2 runs (108 atoms): 36 min (24 k-points) and 37 min (4 k-points, spin-polarised, light settings) on 16 vCPUs.", "The learned potential PET-OMat, finite-difference Hessian to precondition DFT's relaxation (108 atoms): 42 s on 4 vCPUs (Intel Xeon).", "VASP, r²SCAN relaxation (108 atoms, 4 k-points, 6 steps): 65 min on 32 vCPUs (AMD EPYC).", "VASP, r²SCAN single point with band energies (108 atoms, 12 k-points, bands at 61 k-points): 1.7 h on 32 vCPUs (AMD EPYC).", "Together these used 108 vCPU-hours."]}}